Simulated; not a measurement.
{"formula": "BaPdZrS3", "space_group": "P2_1/m", "property": "electric field gradients and quadrupole couplings", "method": {"name": "r²SCAN", "program": "dft", "known_error": "In our tests on 74 crystals, 83 quadrupole couplings of various elements lay typically 10% from the measured ones, and within 25% four times in five, though small ones can be far off."}, "notes": ["The gradients are for atoms at rest. Vzz is the tensor's principal value of largest size. A coupling is the size of eQVzz/h, for the isotope's tabulated quadrupole moment Q (Stone, IAEA, INDC(NDS)-0833, 2021). A site's number counts its element's sites in the structure's order."], "caution": "Some of these results are doubtful; see the notes after them.", "values": {"sites": {"Ba": {"Vzz_1e21_V_per_m2": -7.27, "asymmetry": 0.05, "isotope": "137Ba", "quadrupole_coupling_size_MHz": 41.5, "highest_NQR_line_MHz": 20.8}, "Pd": {"Vzz_1e21_V_per_m2": null}, "Zr": {"Vzz_1e21_V_per_m2": -6.28, "asymmetry": 0.69, "isotope": "91Zr", "quadrupole_coupling_size_MHz": 26.7, "highest_NQR_line_MHz": 7.44}, "S1": {"Vzz_1e21_V_per_m2": 4.83, "asymmetry": 0.56, "Vzz_axis": "towards a neighbouring Pd", "isotope": "33S", "quadrupole_coupling_size_MHz": 8.1, "highest_NQR_line_MHz": 4.26}, "S2": {"Vzz_1e21_V_per_m2": -1.85, "asymmetry": 0.83, "Vzz_axis": "along c", "isotope": "33S", "quadrupole_coupling_size_MHz": 3.11, "highest_NQR_line_MHz": 1.73}, "S3": {"Vzz_1e21_V_per_m2": 6.34, "asymmetry": 0.44, "Vzz_axis": "at 86° to its shortest bond (to Zr)", "isotope": "33S", "quadrupole_coupling_size_MHz": 10.6, "highest_NQR_line_MHz": 5.49}}}, "structure": {"cell": {"a": 7.917, "b": 3.886, "c": 9.248, "beta": 109.28}, "sites": [["Ba", "2e", 0.2393, 0.25, 0.2761], ["Pd", "2e", 0.0833, 0.25, 0.6148], ["Zr", "2e", 0.7003, 0.25, 0.1702], ["S", "2e", 0.1004, 0.25, 0.8752], ["S", "2e", 0.5438, 0.25, 0.8654], ["S", "2e", 0.7356, 0.25, 0.4491]], "relaxed_in": "r²SCAN", "starting_structure": "a calculated one from the Alexandria database"}, "ground_state": {"method": "r²SCAN", "program": "dft", "energy_above_hull_meV_per_atom": 36, "magnetic_order": "none"}, "notes_on_the_results": {"notes": ["In 10²¹ V/m², Vzz comes out as −2.61 (asymmetry 0.47) at Pd. That isn't given as a value, since it's what is left of large parts that cancel, on which our codes have disagreed.", "By Löwdin's projections, S1's p orbital along the axis of Vzz holds 1.52 electrons, and the two across it 1.58 each on average; S2's p orbital along the axis of Vzz holds 1.61 electrons, and the two across it 1.58 each on average; S3's p orbital along the axis of Vzz holds 1.52 electrons, and the two across it 1.58 each on average. These counts move charge from anions to cations, so they compare only between sites with like neighbours, and to about 0.03 electron. In our tests an imbalance of under 0.2 electron followed the gradient poorly.", "At Ba and Zr, a coarser mesh of k-points may change the gradient by up to a quarter, or by 0.04 × 10²¹ V/m² where it is small.", "Where the asymmetry is near 1, Vzz's sign and axis say little.", "The remaining notes are on the crystal's structure and ground state.", "The ground state's bands, in r²SCAN, touch or overlap only slightly, and that functional can close a real gap."]}, "run_times": {"this_property": ["r²SCAN single point with electric field gradients, 2 runs (12 atoms): 14 s (320 k-points) and 25 s (672 k-points) on 16 vCPUs (AMD EPYC).", "r²SCAN single point (12 atoms, 320 k-points): 15 s on 16 vCPUs (AMD EPYC).", "Together these used 14 vCPU-minutes."]}}